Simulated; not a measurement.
{"formula": "Cd(N2H5)2(SO4)2", "space_group": "P-1", "property": "Seebeck coefficient against doping and temperature", "of": {"carriers": "electrons"}, "method": {"name": "Boltzmann equation at a constant relaxation time, on HSE06's bands with spin–orbit coupling, as our own script fitted them to its levels and r²SCAN's", "program": "The DFT code and BoltzTraP2 26.3.1", "known_error": "In our only tests with gaps over 1 eV in r²SCAN, on three oxides and TiCoSb, whose gaps reach 2.2 eV, it fell short of all 14 measured coefficients, typically by a third."}, "notes": ["BoltzTraP2 interpolated the bands from 301 k-points that symmetry leaves distinct, and misses further points near the edges by about 1 meV.", "Each mass is that of one parabolic band with as many electrons and the same conductivity or Seebeck coefficient.", "The values without an axis are for grains of all orientations side by side. In so low a symmetry the axes are the conductivity's principal ones, which are found anew at each doping and temperature.", "While one sign of carrier conducts, the coefficient depends on how the relaxation time changes with energy, and not on its length. The second set of values has scattering in proportion to the density of states, which in doped crystals missed measurements by more, nearly always falling short, and sometimes had the wrong sign.", "The highest power factor is sought among the dopings of 10¹⁷ to 10²¹ per cm³ that give the coefficient the carriers' own sign, and leave the Fermi level within 0.5 eV of the gap.", "Doping only moves the Fermi level in the static crystal's bands, which is crude at 10²¹ per cm³. Phonon drag and polarons are left out, and whether the crystal can be so doped or so heated isn't calculated.", "The remaining notes are on the crystal's structure and ground state.", "The gap in r²SCAN+rVV10 is typically 20 to 30% too narrow, by our tests."], "caution": "The crystal's structure or ground state is in some doubt; see the notes after the results.", "structure": {"cell": {"a": 5.494, "b": 5.816, "c": 7.297, "alpha": 92.7, "beta": 103.32, "gamma": 99.73}, "sites": [["Cd", "1a", 0, 0, 0], ["N", "2i", 0.0792, 0.8178, 0.275], ["N", "2i", 0.2775, 0.6817, 0.2857], ["H", "2i", 0.08, 0.2954, 0.7113], ["H", "2i", 0.1368, 0.9282, 0.3962], ["H", "2i", 0.2332, 0.5628, 0.1694], ["H", "2i", 0.3029, 0.5975, 0.4096], ["H", "2i", 0.4439, 0.7973, 0.286], ["S", "2i", 0.3535, 0.731, 0.7774], ["O", "2i", 0.1523, 0.6935, 0.8852], ["O", "2i", 0.3091, 0.5236, 0.6391], ["O", "2i", 0.3346, 0.944, 0.6754], ["O", "2i", 0.3935, 0.2482, 0.0908]], "relaxed_in": "r²SCAN+rVV10", "starting_structure": "a measured one from the Crystallography Open Database"}, "values": {"net_doping_per_cm3": [1e+18, 1e+19, 1e+20, 1e+21], "seebeck_coefficient_microvolt_per_K": {"300 K": [-472, -277, -108, -25], "600 K": [-562, -365, -178, -50], "900 K": [-614, -417, -225, -72]}, "seebeck_coefficient_with_scattering_by_density_of_states_microvolt_per_K": {"300 K": [-422, -231, -77, -8], "600 K": [-513, -317, -136, -16], "900 K": [-564, -366, -177, -28]}, "seebeck_coefficient_by_axis_microvolt_per_K": {"best conducting": {"300 K": [-472, -277, -108, -27], "600 K": [-562, -364, -178, -54], "900 K": [-615, -417, -226, -81]}, "second": {"300 K": [-471, -276, -107, -23], "600 K": [-559, -362, -175, -43], "900 K": [-610, -412, -220, -58]}, "third": {"300 K": [-477, -282, -112, -27], "600 K": [-569, -372, -185, -52], "900 K": [-623, -425, -233, -73]}}, "conductivity_over_relaxation_time_1e18_per_ohm_m_s": {"300 K": [0.035, 0.35, 3.4, 29], "600 K": [0.034, 0.34, 3.3, 28], "900 K": [0.033, 0.32, 3.2, 27]}, "conductivity_over_relaxation_time_by_axis_1e18_per_ohm_m_s": {"best conducting": {"300 K": [0.047, 0.47, 4.6, 38], "600 K": [0.045, 0.45, 4.4, 38], "900 K": [0.043, 0.43, 4.3, 37]}, "second": {"300 K": [0.04, 0.4, 3.8, 30], "600 K": [0.038, 0.38, 3.7, 29], "900 K": [0.036, 0.36, 3.5, 27]}, "third": {"300 K": [0.018, 0.18, 1.9, 18], "600 K": [0.019, 0.19, 1.9, 17], "900 K": [0.019, 0.19, 1.8, 16]}}, "fermi_level_above_the_conduction_band_bottom_eV": {"300 K": [-0.08, -0.01, 0.08, 0.39], "600 K": [-0.21, -0.09, 0.06, 0.38], "900 K": [-0.36, -0.18, 0.02, 0.37]}, "conductivity_mass_in_electron_masses": {"300 K": [0.8, 0.81, 0.83, 0.98], "600 K": [0.83, 0.83, 0.85, 1.0], "900 K": [0.87, 0.87, 0.88, 1.1]}, "seebeck_mass_in_electron_masses": {"300 K": [0.85, 0.85, 0.85, 0.84], "600 K": [0.85, 0.85, 0.85, 0.83], "900 K": [0.85, 0.85, 0.85, 0.82]}, "highest_power_factor_over_relaxation_time_1e10_W_per_m_K2_s": {"300 K": 4.1, "600 K": 11, "900 K": 19}, "doping_at_that_power_factor_per_cm3": {"300 K": 7e+19, "600 K": 2e+20, "900 K": 3e+20}, "seebeck_coefficient_at_that_power_factor_microvolt_per_K": {"300 K": -130, "600 K": -138, "900 K": -145}, "gap_of_these_bands_eV": 6.39}, "ground_state": {"method": "r²SCAN+rVV10", "program": "dft", "energy_above_hull_meV_per_atom": 98, "magnetic_order": "none"}, "notes_on_the_results": {"notes": ["The bands are r²SCAN's, corrected by a fit to HSE06's own levels at 41 k-points. Near the edges the fit misses a point that is left out of it by about 2 meV, on average.", "The bands have a gap of 6.39 eV, against a gap of 5.19 eV in r²SCAN with spin–orbit coupling.", "Within 0.3 eV of their bottom, the conduction bands have minima at Γ (one valley).", "The remaining notes are on the crystal's structure and ground state.", "Learned potentials relaxed some other structures of this formula and put them higher, and DFT didn't calculate them, so one may still be lower."]}, "run_times": {"this_property": ["r²SCAN single point (25 atoms, 48 k-points): 13 s on 4 vCPUs (AMD EPYC).", "r²SCAN single point (25 atoms, 196 k-points): 12 s on 16 vCPUs (AMD EPYC).", "r²SCAN single point with band energies, 2 runs (25 atoms, 48 k-points): 7 s (bands at 14 k-points) and 13 s (bands at 185 k-points) on 16 vCPUs (AMD EPYC).", "r²SCAN+SOC single point with band energies, 6 runs (25 atoms, 48 k-points): from 11 s (bands at 20 k-points) to 56 s (bands at 102 k-points) on 16 vCPUs, summing to 3.1 min.", "Gaussian-process model of a hybrid's correction to the bands, 3 runs: 2 s each on 4 vCPUs (AMD EPYC), summing to 6 s.", "HSE06+SOC single point with band energies, 2 runs (25 atoms, 18 k-points, light settings): 2.0 min (bands at 13 k-points) and 2.2 min (bands at 18 k-points) on 16 vCPUs (Intel Xeon).", "BoltzTraP2, band interpolation and Boltzmann transport (25 atoms, 8 bands, 301 irreducible k-points): 6 s on 4 vCPUs (AMD EPYC).", "BoltzTraP2, band interpolation and search for valleys (25 atoms, 8 bands, 301 irreducible k-points): 4 s on 4 vCPUs (AMD EPYC).", "Together these used 2.1 vCPU-hours."]}}